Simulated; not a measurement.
{"formula": "Ca2MgMnSe4", "space_group": "P2/m", "property": "dielectric response", "method": {"name": "r²SCAN finite displacements for the vibrations and the Born charges, by forces and Berry phases, and PBEsol+U (U = 3.9 eV on Mn) perturbation theory for the electronic permittivity, at 0 K, in its magnetic order", "program": "dft", "known_error": "In our tests on magnetic insulators, nearly all with a U, PBEsol's electronic permittivity on its own structures was typically 17% above the measured one (17 crystals, whose mean errors ran from 5 to 40%), and in CrN, where it stood in as it does here, both permittivities were about 35% above those of one measured film."}, "notes": ["The indices and the reflectance, at normal incidence, hold well below the gap and above the vibrations, and the polarisability is by Clausius and Mossotti's relation. A single permittivity is a mean over directions, and the single index and the reflectance follow from the mean electronic permittivity. The principal indices are listed lowest first, and the birefringence is their spread.", "Tensors have x along a and y in the plane of a and b, and a Born tensor is that of the atom at its site's listed position, with a row for each direction of the field. An element's sites are numbered in the structure's order.", "The listed frequencies are harmonic, at Γ and transverse, with each degenerate set given once. Stability away from Γ wasn't calculated.", "The remaining notes are on the crystal's structure and ground state.", "r²SCAN can choose the wrong magnetic order, or give one to a crystal that really has none."], "caution": "Some of these results are doubtful; see the notes after them.", "values": {"static_permittivity": 16.0, "electronic_permittivity": 6.64, "ionic_permittivity": 9.37, "refractive_index": 2.58, "principal_refractive_indices": [2.572, 2.577, 2.581], "birefringence": 0.009, "reflectance_below_the_gap": 0.194, "electronic_polarisability_Å3_per_formula_unit": 28.8, "static_permittivity_tensor": [[15.5, 0, -0.5], [0, 16.6, 0], [-0.5, 0, 15.9]], "electronic_permittivity_tensor": [[6.62, 0, 0], [0, 6.66, 0], [0, 0, 6.64]], "born_charges_e": [{"site": "Ca1", "mean": 2.47, "tensor": [[2.62, 0, 0.12], [0, 2.27, 0], [0.12, 0, 2.52]]}, {"site": "Ca2", "mean": 2.36, "tensor": [[2.64, 0, 0.13], [0, 2.29, 0], [0.12, 0, 2.13]]}, {"site": "Mg", "mean": 2.4, "tensor": [[2.12, 0, -0.12], [0, 2.46, 0], [-0.11, 0, 2.61]]}, {"site": "Mn", "mean": 2.55, "tensor": [[2.34, 0, -0.17], [0, 2.82, 0], [-0.18, 0, 2.49]]}, {"site": "Se1", "mean": -2.42, "tensor": [[-2.48, 0, 0.09], [0, -2.36, 0], [0.11, 0, -2.43]]}, {"site": "Se2", "mean": -2.47, "tensor": [[-2.39, 0, -0.07], [0, -2.56, 0], [-0.09, 0, -2.45]]}], "infrared_active_frequencies_cm-1": [81, 82, 108, 110, 128, 134, 161, 171, 177, 177, 188, 191, 202, 253, 274], "permittivity_that_each_adds": [0.17, 0.01, 0.73, 0.89, 0.36, 0.59, 0.01, 1.16, 1.72, 2.1, 0.78, 0.53, 0.24, 0.05, 0.04], "other_optical_frequencies_cm-1": [112, 112, 117, 117, 169, 171], "highest_polar_longitudinal_frequency_cm-1": 285}, "structure": {"cell": {"a": 6.968, "b": 4.032, "c": 6.986, "beta": 109.55}, "sites": [["Ca", "1a", 0, 0, 0], ["Ca", "1f", 0, 0.5, 0.5], ["Mg", "1e", 0.5, 0.5, 0], ["Mn", "1g", 0.5, 0, 0.5], ["Se", "2m", 0.2706, 0, 0.7565], ["Se", "2n", 0.2716, 0.5, 0.2579]], "relaxed_in": "r²SCAN", "starting_structure": "a calculated one from the Alexandria database"}, "ground_state": {"method": "r²SCAN", "program": "dft", "energy_above_hull_meV_per_atom": 43, "magnetic_order": "antiferromagnetic"}, "notes_on_the_results": {"notes": ["Those differ slightly, which adds to the error of any difference between the runs, and can by itself fail a check.", "Perturbation theory here doesn't take r²SCAN with spin, so the electronic permittivity is PBEsol+U's, on the same structure. HSE06 gave no electronic permittivity. The response to a field didn't converge with the k-points of our usual mesh, and no finer one was run. So PBEsol stood in for HSE06, with a U of 3.9 eV on Mn. In our tests PBEsol+U's value was 8 to 34% above HSE06's in seven magnets, and 81% in one with a narrow gap, so it doesn't compare well with another crystal's in HSE06.", "Of the 9.37 that the ions add to the mean permittivity, 2.10 comes from the vibration at 177 cm⁻¹ (kinetic energy 50% Ca, 26% Se and 23% Mg), 1.72 from that at 177 cm⁻¹ (65% Ca and 25% Se) and 1.16 from that at 171 cm⁻¹ (59% Ca, 25% Se and 11% Mg). The lowest vibration that adds 0.1 or more is at 81 cm⁻¹ (48% Se, 34% Mn and 12% Ca), and adds 0.17. The polar vibrations' mean frequency, weighted by what each adds and taken over inverse squares, is 149 cm⁻¹.", "The lowest optical vibration's kinetic energy is 48% Se, 34% Mn and 12% Ca, and the highest one's 50% Ca and 44% Mg.", "The structure's symmetry forbids piezoelectricity.", "For comparison, the crystal was relaxed again and calculated wholly in PBEsol, with a U of 3.9 eV on Mn. Its volume there is 1.9% smaller. Its gap on the k-mesh is then 2.10 eV. That gives a mean electronic permittivity of 6.67 and a static one of 15.3, with the lowest vibration at 74 cm⁻¹. That relaxation, and any run in PBEsol with phonons or Berry phases, count in this record's times, but not in its values.", "A separate calculation in HSE06, on the structure that is given, and free to go on to a finer k-mesh, gave a mean electronic permittivity of 5.79.", "The remaining notes are on the crystal's structure and ground state.", "Without a U, the gap in r²SCAN of a compound with moments on an open d shell can be several times too narrow."]}, "run_times": {"this_property": ["r²SCAN finite-difference Γ-point phonons with their ground state (16 atoms, 40 k-points, spin-polarised): 2.0 min on 16 vCPUs (AMD EPYC).", "r²SCAN single point with Berry-phase polarisation, 17 runs (16 atoms, 105 k-points, spin-polarised): 6 to 72 s each on 16 vCPUs, summing to 12 min.", "HSE06 single point (16 atoms, 12 k-points, spin-polarised): 14 s on 16 vCPUs (AMD EPYC).", "HSE06 DFPT permittivity and Born charges with their ground state (16 atoms, 12 k-points, spin-polarised): 12 min on 32 vCPUs (AMD EPYC).", "PBEsol+U single point (16 atoms, 30 k-points, spin-polarised): 15 s on 4 vCPUs (AMD EPYC).", "PBEsol+U single point, 2 runs (16 atoms, 120 k-points, spin-polarised): 16 to 25 s each on 16 vCPUs.", "PBEsol+U single point with band energies, 5 runs (16 atoms, 120 k-points, spin-polarised): from 15 s (bands at 11 k-points) to 55 s (bands at 68 k-points) on 16 vCPUs, summing to 2.6 min.", "PBEsol+U DFPT permittivity and Born charges with their ground state (16 atoms, 12 k-points, spin-polarised): 2.7 min on 16 vCPUs (Intel Xeon).", "PBEsol+U DFPT permittivity and Born charges with their ground state (16 atoms, 40 k-points, further k-points of its own for the field's response, spin-polarised): 41 s on 16 vCPUs (AMD EPYC).", "PBEsol+U relaxation (16 atoms, 30 k-points, spin-polarised, 5 steps): 12 s on 16 vCPUs (AMD EPYC).", "PBEsol+U DFPT Γ-point phonons, permittivity and Born charges with their ground state (16 atoms, 40 k-points, further k-points of its own for the field's response, spin-polarised): 58 s on 16 vCPUs (AMD EPYC).", "Together these used 12 vCPU-hours."]}}